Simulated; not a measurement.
{"film": "amorphous In–Ga–Zn oxide (In:Ga:Zn = 5:1:3)", "defect": "one H in an oxygen vacancy", "method": "Plane-wave PAW DFT in VASP 6.6.1, with the potentials In_d, Ga_d_GW, Zn, O and H, at 450 eV, in a periodic amorphous cell of about 72 metal atoms, made self-consistent at the one k-point (¼, ¼, ¼). Each run begins with a rough one in PBEsol, which in a charged cell gives a BRMIX warning, as it starts from neutral atoms. Every run is a single point at a structure that r²SCAN relaxed in our DFT code, in a cell that a learned potential had quenched. A defect's structure is a minimum from a search about one site. It needn't be the lowest there, nor its charge the stable one. The cell has one defect for about 100 O, and a uniform background cancels any charge. Its O are matched to the perfect film's by the least movement, which also names any vacant site, and a distance from the defect is from the nearest of that site and its H. r²SCAN and LAK are meta-GGAs, and HSE06 is a screened hybrid. A quadrupole coupling, as NMR sees it, is C_Q = eQV_zz/h, where V_zz is the largest principal value in size of the electric field gradient at the nucleus, with the atoms at rest and no spin. η is that tensor's asymmetry, from 0 to 1, and near 1 the sign of C_Q means little. Q is 2.85783 for ²H, −25.58 for ¹⁷O, 772 for ¹¹⁵In, 107 for ⁷¹Ga and 122 for ⁶⁷Zn, in mb (Pyykkö, Mol. Phys. 116, 1328, 2018), the last good to 8%. The cores are frozen, so their polarisation is left out. The atoms described are any H, any hydroxyl's O, the nearest metal to any H on metal and, where electrons are trapped, the nearby metal or pair of metals whose spheres gain most s electrons in r²SCAN. Beside an H, those must also match the metals that hold the electrons in our DFT code. If that leaves no O or no metal, the most changed one is added, which is that within 4 Å whose 1s level the defect moves most, up or down. In, Ga and Zn count as bonded to O within 2.65, 2.35 and 2.5 Å, and to H within 2.45, 2.2 and 2.25, and H to O within 1.3.", "film's_making": "The film is modelled by 6 cubic, periodic and stoichiometric cells of 168 atoms, with no surface and no hydrogen of their own. A learned potential cooled each from a melt, at 10 K/ps from 1,900 to 700 K, at no pressure. 2 more of this film's cells were dropped for beginning to crystallise. r²SCAN relaxed the cells to zero pressure, though a cube keeps a shear stress of about 1 GPa, and aged them: it put a vacancy (neutral, and +2) or a proton at each O, or a hydride beside each metal atom, relaxed, undid that and relaxed again, and kept any form that was over 0.04 eV lower with no O–O or metal–metal bond. A wider search can still find lower ones. A sputtered or ALD film isn't made so, and its structure may differ.", "known_errors": "Against PySCF's r²SCAN with all electrons in 11 small molecules, the gradients at In, Ga and Zn were on average 10 to 12% too small with the usual potentials, and 2 to 4% with semicore ones, which free the next s and p shells. With either they were about 4% too small at O, and 3% too large at H. In four cells of amorphous InGaZnO₄, semicore potentials raised In's by 10%, Ga's by 9% and Zn's by 4%. No value here is corrected for that. In five defects' cells with the usual potentials, a cutoff of 600 eV or four k-points moved an element's in r²SCAN by under 1% on average. No larger cell was tried, and no second code has repeated a film.", "lab_check": "Against seven measured couplings of Zn, Ga and O in crystalline oxides and hydroxides, r²SCAN's median miss was 20%, which misses our bar of 15%, LAK's 20% and HSE06's 18%. r²SCAN's were 20 to 26% too small at three Ga, 43% at the one Zn, and up to 17% too large at three O. With semicore potentials, which we tried afterwards, its median miss was 18%. We found none at In or H, or in a film.", "series": "Quadrupole couplings: single H atoms in oxygen vacancies in amorphous In–Ga–Zn oxide (In:Ga:Zn = 5:1:3)", "cell": {"name": "cell 5, site 83", "atoms_with_no_defect": "In40 Ga8 Zn24 O96", "side_Å": 12.97, "film's_density_g/cm³": 6.31}, "charge": "−1", "hydrogen_is": "H on metal", "metals_about_the_vacant_site_in_the_perfect_film": "InGaZn", "atoms_within_4_Å_of_the_defect_or_described_below,_by_their_numbers_in_this_cell,_xyz_in_Å": "the vacant site: -0.42 0.22 -0.69; H 167: 0.00 0.00 0.00; Zn 48: -0.75 1.55 -0.04; In 10: 1.65 0.09 -1.05; O 160: -2.29 0.77 -1.00; O 126: 1.18 2.18 -0.43; Ga 47: -2.55 -1.00 -1.22; O 91: 2.51 -0.26 0.89; O 98: 1.00 0.59 -2.99; O 158: -1.76 -2.10 0.05; O 95: 1.33 -2.06 -1.23; In 20: 0.16 -2.98 0.34; O 136: -1.75 -1.50 -2.86; O 149: 0.59 -2.08 2.21; O 99: -1.27 2.14 1.84; Zn 68: 2.16 1.84 1.32; Zn 61: 1.69 -0.57 2.60; Zn 69: -0.48 -0.26 -3.96; O 150: -1.82 3.28 -0.75; Zn 63: -0.08 -2.59 -2.56; In 17: -2.91 2.24 -2.35; O 121: -1.41 1.62 -3.88; In 30: 0.50 2.50 -3.55; O 78: 1.58 1.36 3.15; In 39: -5.01 -0.78 -0.25", "about_this_form": ["A wider search in r²SCAN has since found a lower form at this site and charge.", "In r²SCAN this form's highest filled level lies over the conduction edge or within 0.3 eV of it, so in a larger cell the band may take its electrons.", "Its H is bonded as at charge +1, and metals nearby trap the two further electrons. Except in Ga-rich films with no In, such forms nearly always lie over their site's form at +1 in HSE06, even with the Fermi level at the conduction edge."], "nuclei": [{"nucleus": "²H of atom 167", "is": "an H on metal", "neighbours_(and_how_many_O_each_metal_has)": "Zn at 1.73 Å (4 O), In at 1.96 Å (5 O); nearest O at 2.51 and 2.61 Å", "C_Q_MHz": {"r²SCAN": 0.035, "LAK": 0.036, "HSE06": 0.037}, "η": {"r²SCAN": 0.88, "LAK": 0.87, "HSE06": 0.86}}, {"nucleus": "¹⁷O of atom 160", "is": "the most changed O within 4 Å", "neighbours_(and_how_many_O_each_metal_has)": "Ga at 1.81 Å (3 O), Zn at 1.97 Å (4 O), In at 2.09 Å (6 O)", "from_the_defect_Å": 1.98, "in_the_perfect_film": "Ga at 1.83 Å (4 O), In at 2.07 Å (5 O), In at 2.18 Å (6 O)", "moved_from_there_Å": 1.16, "in_the_perfect_film_in_r²SCAN": {"C_Q_MHz": 5.37, "η": 0.16}, "C_Q_MHz": {"r²SCAN": 3.94, "LAK": 3.58, "HSE06": 4.22}, "η": {"r²SCAN": 0.46, "LAK": 0.46, "HSE06": 0.46}}, {"nucleus": "⁶⁷Zn of atom 48", "is": "the nearest metal to an H on metal", "neighbours": "O at 1.97, 2.04, 2.07 and 2.16 Å; H at 1.73 Å; nearest metal In at 2.99 Å", "from_the_defect_Å": 1.52, "in_the_perfect_film": "O at 1.88, 1.97, 1.98 and 1.99 Å; nearest metal Zn at 3.03 Å", "moved_from_there_Å": 0.42, "in_the_perfect_film_in_r²SCAN": {"C_Q_MHz": -18.6, "η": 0.25}, "C_Q_MHz": {"r²SCAN": 15.7, "LAK": 16.2, "HSE06": 16.4}, "η": {"r²SCAN": 0.37, "LAK": 0.34, "HSE06": 0.35}}, {"nucleus": "¹¹⁵In of atom 39", "is": "a metal with a share of the trapped electrons", "neighbours": "O at 2.17, 2.20, 2.25 and 2.36 Å; nearest metal Ga at 2.66 Å", "from_the_defect_Å": 4.73, "in_the_perfect_film": "O at 2.05, 2.07, 2.11, 2.19 and 2.26 Å; nearest metal Zn at 3.26 Å", "moved_from_there_Å": 0.29, "s_electrons_gained_in_r²SCAN": 0.15, "in_the_perfect_film_in_r²SCAN": {"C_Q_MHz": 132, "η": 0.59}, "C_Q_MHz": {"r²SCAN": -292, "LAK": -304, "HSE06": -314}, "η": {"r²SCAN": 0.93, "LAK": 0.86, "HSE06": 0.9}}, {"nucleus": "⁷¹Ga of atom 47", "is": "a metal with a share of the trapped electrons", "neighbours": "O at 1.81, 1.86 and 1.89 Å; nearest metal In at 2.66 Å", "from_the_defect_Å": 2.52, "in_the_perfect_film": "O at 1.79, 1.83, 1.83 and 1.87 Å; nearest metal Zn at 3.07 Å", "moved_from_there_Å": 0.76, "s_electrons_gained_in_r²SCAN": 0.07, "in_the_perfect_film_in_r²SCAN": {"C_Q_MHz": 7.9, "η": 0.73}, "C_Q_MHz": {"r²SCAN": -15.1, "LAK": -14.1, "HSE06": -15.4}, "η": {"r²SCAN": 0.72, "LAK": 0.8, "HSE06": 0.73}}], "other_atoms_within_4_Å": {"columns": "the atom (and its neighbours), its distance from the defect in Å, C_Q in MHz in the perfect film in r²SCAN, the same here in r²SCAN, LAK and HSE06, and η here in r²SCAN", "rows": ["In 10 (5 O and 1 H, was 6 O) 1.96 -135 -116 -114 -121 0.43", "O 126 (InGaZn2) 2.51 2.18 1.59 1.52 -1.69 0.94", "O 91 (In2Zn2) 2.68 2.94 2.64 2.46 2.79 0.54", "O 98 (In2Zn, was In2Zn2) 2.73 4.35 5.85 5.47 6.09 0.44", "O 158 (InGaZn) 2.74 4.34 4.53 4.18 4.72 0.76", "O 95 (In3Zn) 2.74 2.03 2.02 1.96 2.08 0.51", "In 20 (6 O) 3.00 113 107 107 114 0.91", "O 136 (GaZn3) 3.07 -2.82 2.80 2.64 2.88 0.24", "O 149 (In2Zn) 3.09 4.29 4.18 3.85 4.40 0.25", "O 99 (In2Zn2) 3.09 -1.70 -0.81 -0.80 -0.87 0.69", "Zn 68 (5 O) 3.13 21.8 19.8 20.2 20.1 0.67", "Zn 61 (4 O) 3.15 22.9 20.5 20.8 21.1 0.82", "Zn 69 (5 O) 3.31 16.2 18.2 18.6 18.6 0.83", "O 150 (In2Zn2) 3.37 -1.22 -1.74 -1.62 -1.93 0.91", "Zn 63 (4 O) 3.39 -22.3 -20.7 -20.9 -21.4 0.95", "In 17 (6 O) 3.61 -134 119 119 127 0.95", "O 121 (In2Zn2) 3.63 3.96 3.95 3.66 4.17 0.50", "In 30 (5 O) 3.77 331 334 329 353 0.92", "O 78 (InZn3) 3.78 -1.58 -1.41 1.25 -1.53 0.94"]}, "run_times": ["r²SCAN ground state, with core levels and field gradients, in VASP, 2 runs (168 atoms): 488 to 848 s each on 16 vCPUs (AMD EPYC, Intel Xeon).", "LAK ground state, with core levels and field gradients, in VASP (168 atoms): 842 s on 16 vCPUs (AMD EPYC).", "HSE06 ground state, with core levels and field gradients, in VASP (168 atoms): 2,015 s on 16 vCPUs (Intel Xeon)."]}